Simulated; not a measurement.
{"formula": "TiPtSn", "space_group": "F-43m", "property": "relaxed structure and ground state", "method": {"name": "PBEsol", "program": "VASP 6.6.1", "in_general": "The crystal is relaxed with density functional theory in VASP, a plane-wave PAW code, using PBEsol, a GGA functional, with spin. DFT starts from a learned potential's guess (PET-MAD or PET-OMat) where that lies near the starting structure, and from the starting structure too where the guess goes far. A few collinear magnetic orders are tried wherever a moment survives, and the relaxation keeps the starting symmetry unless such an order lowers it. All this is at 0 K, for perfectly ordered crystals, without zero-point energy, spin–orbit coupling, a Hubbard U or long-range dispersion forces. VASP gives the energies, forces and stresses, and our own optimiser moves the atoms and the cell, with the stress corrected for the finite cutoff."}, "values": {"volume_Å3_per_atom": 19.42, "density_g_per_cm3": 10.31, "formation_energy_eV_per_atom": -0.846, "band_gap_eV": 0.81, "least_direct_gap_eV": 1.53, "magnetic_order": "none"}, "structure": {"cell": {"a": 6.154}, "sites": [["Ti", "4a", 0, 0, 0], ["Pt", "4c", 0.25, 0.25, 0.25], ["Sn", "4b", 0.5, 0.5, 0.5]], "relaxed_in": "PBEsol", "starting_structure": "a measured one from the Crystallography Open Database", "before_relaxation": {"space_group": "F-43m", "cell": {"a": 6.16}, "sites": [["Ti", "4a", 0, 0, 0], ["Pt", "4c", 0.25, 0.25, 0.25], ["Sn", "4b", 0.5, 0.5, 0.5]]}}, "measured": ["Measured at an unlisted temperature: a = 6.160 Å (Palstra et al., Journal of Magnetism and Magnetic Materials 67, 331, 1987; COD 1522660). The relaxed volume is 0.3% smaller."], "notes_on_the_results": {"notes": ["Relaxed TiPtSn: space group F-43m, 3 atoms in the primitive cell, 19.42 Å³ per atom, 10.31 g/cm³", "Neighbours: Ti has 4 Pt at 2.66 Å and 6 Sn at 3.08 Å. Pt has 4 Ti at 2.66 Å and 4 Sn at 2.66 Å. Sn has 4 Pt at 2.66 Å and 6 Ti at 3.08 Å.", "Formation energy: −0.846 eV per atom, from ω-Ti (space group P6/mmm; PBEsol puts this form 14 meV per atom lower than hcp Ti), fcc Pt (space group Fm-3m) and white Sn (space group I4_1/amd; PBEsol puts this form 30 meV per atom lower than grey Sn).", "Magnetism: no moments survive from a start with parallel spins.", "Band gap (PBEsol): 0.81 eV, indirect, from Γ to X. The least direct gap is 1.53 eV, at a point near k = (0.29, 0.29, 0). Here k is in the reciprocal axes of the conventional cell."]}, "run_times": {"this_calculation": ["VASP, PBEsol single point, 3 runs (3 atoms): from 18 s (7×7×7 k-mesh) to 45 s (5×5×5 k-mesh, spin-polarised, light settings) on 16 vCPUs (AMD EPYC), summing to 86 s.", "The learned potential PET-OMat, finite-difference Hessian to precondition DFT's relaxation (3 atoms): 12 s on 4 vCPUs (AMD EPYC).", "VASP, PBEsol relaxation (3 atoms, 6×6×6 k-mesh, 3 steps): 26 s on 16 vCPUs (Intel Xeon).", "VASP, PBEsol single point with band energies (3 atoms, 7×7×7 k-mesh, bands at 96 k-points): 27 s on 16 vCPUs (Intel Xeon).", "Together these used 38 vCPU-minutes."]}}